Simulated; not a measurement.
{"formula": "Ca5ZnO6", "space_group": "C2/m", "property": "Seebeck coefficient against doping and temperature", "of": {"carriers": "electrons"}, "method": {"name": "Boltzmann equation at a constant relaxation time, on r²SCAN's bands with spin–orbit coupling", "program": "The DFT code and BoltzTraP2 26.3.1", "known_error": "In our only tests with gaps over 1 eV in r²SCAN, on three oxides and TiCoSb, whose gaps reach 2.2 eV, it fell short of all 14 measured coefficients, typically by a third."}, "notes": ["BoltzTraP2 interpolated the bands from 271 k-points that symmetry leaves distinct, and misses further points near the edges by about 1 meV.", "Each mass is that of one parabolic band with as many electrons and the same conductivity or Seebeck coefficient.", "The values without an axis are for grains of all orientations side by side. In so low a symmetry the axes are the conductivity's principal ones, which are found anew at each doping and temperature.", "While one sign of carrier conducts, the coefficient depends on how the relaxation time changes with energy, and not on its length. The second set of values has scattering in proportion to the density of states, which in doped crystals missed measurements by more, nearly always falling short, and sometimes had the wrong sign.", "Doping only moves the Fermi level in the static crystal's bands, which is crude at 10²¹ per cm³. Phonon drag and polarons are left out, and whether the crystal can be so doped or so heated isn't calculated.", "The remaining notes are on the crystal's structure and ground state.", "The gap in r²SCAN is typically 20 to 30% too narrow, by our tests."], "caution": "Some of these results are doubtful; see the notes after them.", "values": {"net_doping_per_cm3": [1e+18, 1e+19, 1e+20, 1e+21], "seebeck_coefficient_microvolt_per_K": {"300 K": [-384, -196, -60, null], "600 K": [-476, -281, -114, null], "900 K": [-536, -340, -165, null]}, "seebeck_coefficient_with_scattering_by_density_of_states_microvolt_per_K": {"300 K": [-333, -152, -35, null], "600 K": [-423, -230, -71, null], "900 K": [-474, -278, -101, null]}, "seebeck_coefficient_by_axis_microvolt_per_K": {"best conducting": {"300 K": [-384, -196, -61, null], "600 K": [-476, -282, -114, null], "900 K": [-537, -341, -165, null]}, "second": {"300 K": [-384, -196, -61, null], "600 K": [-476, -282, -114, null], "900 K": [-537, -341, -165, null]}, "third": {"300 K": [-384, -195, -60, null], "600 K": [-475, -281, -114, null], "900 K": [-536, -340, -164, null]}}, "conductivity_over_relaxation_time_1e18_per_ohm_m_s": {"300 K": [0.064, 0.63, 5.8, null], "600 K": [0.061, 0.6, 5.6, null], "900 K": [0.057, 0.57, 5.4, null]}, "conductivity_over_relaxation_time_by_axis_1e18_per_ohm_m_s": {"best conducting": {"300 K": [0.066, 0.65, 6.0, null], "600 K": [0.063, 0.62, 5.8, null], "900 K": [0.059, 0.59, 5.6, null]}, "second": {"300 K": [0.064, 0.64, 5.9, null], "600 K": [0.061, 0.61, 5.7, null], "900 K": [0.058, 0.58, 5.5, null]}, "third": {"300 K": [0.061, 0.61, 5.5, null], "600 K": [0.058, 0.58, 5.4, null], "900 K": [0.055, 0.54, 5.1, null]}}, "fermi_level_above_the_conduction_band_bottom_eV": {"300 K": [-0.05, 0.02, 0.17, null], "600 K": [-0.16, -0.03, 0.16, null], "900 K": [-0.29, -0.1, 0.13, null]}, "conductivity_mass_in_electron_masses": {"300 K": [0.44, 0.45, 0.48, null], "600 K": [0.46, 0.47, 0.5, null], "900 K": [0.49, 0.49, 0.52, null]}, "seebeck_mass_in_electron_masses": {"300 K": [0.43, 0.43, 0.44, null], "600 K": [0.44, 0.44, 0.46, null], "900 K": [0.47, 0.47, 0.5, null]}, "highest_power_factor_over_relaxation_time_1e10_W_per_m_K2_s": {"300 K": 4.3, "600 K": 16, "900 K": 33}, "doping_at_that_power_factor_per_cm3": {"300 K": 7e+20, "600 K": 7e+20, "900 K": 9e+20}, "seebeck_coefficient_at_that_power_factor_microvolt_per_K": {"300 K": -38, "600 K": -71, "900 K": -95}, "with_a_coefficient_of_at_least_100_microvolt_per_K": {"highest_power_factor_over_relaxation_time_1e10_W_per_m_K2_s": {"300 K": 2.7, "600 K": 7.4, "900 K": 29}, "doping_at_that_power_factor_per_cm3": {"300 K": 3e+19, "600 K": 8e+19, "900 K": 7e+20}, "seebeck_coefficient_at_that_power_factor_microvolt_per_K": {"300 K": -131, "600 K": -130, "900 K": -100}}, "gap_of_these_bands_eV": 4.17}, "structure": {"cell": {"a": 5.769, "b": 10.009, "c": 5.758, "beta": 109.37}, "sites": [["Ca", "2a", 0, 0, 0], ["Ca", "4g", 0, 0.3361, 0], ["Ca", "4h", 0, 0.1672, 0.5], ["Zn", "2d", 0, 0.5, 0.5], ["O", "4i", 0.2589, 0, 0.7417], ["O", "8j", 0.2444, 0.3381, 0.7465]], "relaxed_in": "r²SCAN", "starting_structure": "a calculated one from the Alexandria database"}, "ground_state": {"method": "r²SCAN", "program": "dft", "energy_above_hull_meV_per_atom": 58, "magnetic_order": "none"}, "notes_on_the_results": {"notes": ["The bands have a gap of 4.17 eV, against a gap of 4.18 eV without spin–orbit coupling.", "Within 0.3 eV of their bottom, the conduction bands have minima at Γ (one valley).", "A null Seebeck coefficient at one doping is where the Fermi level would lie over 0.5 eV beyond the gap, which wasn't calculated.", "The highest power factor is sought among the dopings of 10¹⁷ to 10²¹ per cm³ that give the coefficient the carriers' own sign, and leave the Fermi level within 0.5 eV of the gap. At 300, 600 and 900 K it is still rising at one of those limits. At 300, 600 and 900 K its coefficient is under 100 μV/K in size, so the carriers' own conduction of heat would leave a poor thermoelectric."]}, "run_times": {"this_property": ["r²SCAN+SOC single point with band energies, 3 runs (12 atoms, 4×4×4 k-mesh): from 13 s (bands at 26 k-points) to 36 s (bands at 181 k-points) on 16 vCPUs (AMD EPYC), summing to 70 s.", "BoltzTraP2, band interpolation and Boltzmann transport (12 atoms, 14 bands, 271 irreducible k-points): 10 s on 4 vCPUs (AMD EPYC).", "BoltzTraP2, band interpolation and search for valleys (12 atoms, 14 bands, 271 irreducible k-points): 5 s on 4 vCPUs (AMD EPYC).", "Together these used 20 vCPU-minutes."]}}